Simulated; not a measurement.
{"material": "amorphous SiO₂/largely crystalline HfO₂ with an oxide layer of 50% Ga and 50% In, at 10.9×10¹⁴ cations/cm²", "family": "thinner and thicker dipole layers between amorphous silica and largely crystalline hafnia", "design": {"dopant": "In", "codopant": "Ga", "share": 50, "cations": 12}, "added_cations_1e14_per_cm2": {"Ga": 5.44, "In": 5.44}, "method": "Learned potentials made this structure. NEP89 quenched the two films, and PET-MAD relaxed them, and then, with every mass set to 25 u, melted the middle of the stack at 5000 K, held it at 3200 K for 4.5 ps, cooled it to 1400 K in 9 ps and then to 100 K, and relaxed it. r²SCAN at 500 eV (PAW, Γ point, dipole correction) then relaxed it for up to 12 steps, towards 0.12 eV/Å. Atoms tagged 0 stayed where the potentials put them, and those tagged 2 moved as one body. The undoped stacks' and crystalline oxides' values were calculated beforehand in the DFT code, with the same PAW files. A threshold shift is the vacuum step of a blank, which is the same stack with a layer of HfO₂, less this stack's. The blank's layer has as many cations as this one. What HSE06 adds to the blank is taken from a blank with eight. No cell was tested for whether bonds still join the silica to the hafnia.", "check_against_measurements": "At this dose the method failed its check. With La, Al and Y, mean shifts from the blank were 0.37 V off, where predicting no shift gives 0.29, though the three came out in the measured order. From the stack with no layer, which wasn't the check's zero, they were 0.20 V off. The measured values were interpolated or scaled from other doses, and the other elements and quantities are unchecked at this one. No measured shift was compared for Ga. No measured shift was compared for In.", "limits": "There is no silicon channel, gate metal or fixed charge, and the layer was put at the interface by hand. The potentials have no explicit long-range electrostatics. PET-MAD's energies favour large dipoles more than r²SCAN's do, so it probably exaggerates differences between layers. The slab's free faces can set its gap. The melt's height is fixed by an assumed volume for each oxide, which the added thickness mostly repeats.", "note": "This is one small glass. Its step scatters from glass to glass by 0.6 to 1.2 V, depending on the layer, so only the mean of many is a prediction. A state's shares are as the DFT code divides it among the atoms, and another division would give other shares.", "zero_of_the_shifts": "The blank only adds HfO₂ to HfO₂, which should shift nothing, yet its vacuum step lies 0.41 ± 0.05 V from that of the stack with no layer, for an unknown cause. So the zero of these shifts is unsure by about that much, and those from the blank were mostly more negative than the measured ones. This layer's mean shift is negative from the blank and positive from the stack with no layer, so the calculation doesn't show which way it moves a threshold.", "threshold_shift_of_all_cells_V": {"mean": -0.045, "standard_error": 0.074, "cells": 126, "mean_from_the_stack_with_no_layer": 0.359}, "r2SCAN": {"vacuum_step_hafnia_less_silica_eV": -1.554, "slab_gap_eV": 3.056, "highest_filled_state_shares": {"Si": 0.03, "O": 0.95, "Hf": 0.0, "In": 0.0, "Ga": 0.01}, "lowest_empty_state_shares": {"Si": 0.03, "O": 0.55, "Hf": 0.04, "In": 0.34, "Ga": 0.04}, "threshold_shift_V": -0.07, "largest_force_left_eV_per_angstrom": 0.112, "dopants": {"Ga": {"effective_coordination_number": 4.15, "oxygen_bond_angstrom": 1.877, "share_of_its_oxygens_on_Si": 0.45, "share_of_its_oxygens_on_Hf": 0.6}, "In": {"effective_coordination_number": 4.89, "oxygen_bond_angstrom": 2.136, "share_of_its_oxygens_on_Si": 0.3, "share_of_its_oxygens_on_Hf": 0.65}}, "Si_O_Si_bridges": 40, "oxygens_on_one_Si": 16, "O_O_bonds": 0}, "structure_from_the_learned_potentials": {"cell_angstrom": [10.5, 10.5, 30.0], "elements": "Si Si O O O O Si Si O Si Si Si O O Si O O O O O Si Si Si O Si Si O O Si Si O Si O O O O O Si Si O O O O O O O O O O O Si O Si O O O Si O O O Si O O O O O O O O Si Si O O O O O Hf Hf Hf O O O Hf O O O O O Hf O Hf O Hf O O O O Hf O O Hf O Hf Hf Hf O O Hf Hf O Hf O O O O O Hf O O O O O Hf Hf Hf O Hf O Hf O O O O O O Hf O O O O O Hf O Hf O O In O Ga O Ga Ga O O O O In Ga O In In In O O In O O Ga O O O O O Ga", "tags": "111011101000100000101010100111110001000011100110010010100101111001100101112111111212122221212121122212221112112222121112212121122211112222221121111111111111111111111111111111", "positions_angstrom": [[3.751, 5.027, 15.662], [8.09, 1.044, 9.271], [2.008, 5.731, 9.648], [2.651, 1.291, 7.287], [4.566, 6.435, 15.888], [1.869, 10.086, 17.259], [2.025, 0.999, 16.5], [8.625, 1.405, 6.178], [10.167, 8.622, 10.914], [2.862, 2.906, 7.218], [1.826, 6.92, 8.571], [10.411, 3.842, 6.128], [1.088, 1.275, 15.185], [6.499, 3.457, 7.451], [7.624, 4.631, 7.495], [4.256, 3.054, 6.296], [7.015, 5.874, 6.671], [8.949, 10.359, 5.755], [3.571, 0.979, 15.967], [7.37, 8.236, 5.63], [1.113, 1.29, 13.55], [3.783, 0.12, 7.325], [2.719, 4.338, 10.081], [3.461, 9.398, 6.294], [8.778, 9.374, 11.13], [7.291, 8.768, 8.836], [8.755, 1.414, 7.821], [7.402, 4.664, 14.458], [0.313, 3.639, 11.703], [7.997, 3.859, 10.316], [0.215, 2.467, 12.856], [4.09, 5.444, 12.689], [2.096, 7.242, 5.425], [6.136, 8.044, 7.946], [7.091, 1.838, 5.692], [3.751, 4.583, 14.038], [9.135, 4.276, 7.041], [0.604, 6.722, 5.912], [6.324, 7.329, 6.482], [3.176, 3.6, 8.676], [2.26, 5.042, 16.323], [1.726, 2.366, 17.359], [7.437, 2.404, 9.853], [7.843, 4.937, 9.059], [9.776, 2.42, 5.546], [7.674, 8.379, 10.371], [1.781, 8.325, 9.347], [1.421, 3.504, 6.711], [3.222, 7.095, 7.747], [9.556, 3.631, 10.693], [3.409, 7.758, 6.269], [8.639, 8.682, 7.877], [7.22, 5.274, 12.959], [4.869, 7.239, 5.76], [4.471, 8.022, 10.279], [10.0, 7.893, 5.647], [8.78, 8.806, 6.228], [4.623, 3.798, 16.331], [7.026, 10.352, 9.084], [7.221, 4.241, 11.688], [10.03, 6.196, 13.216], [5.703, 5.972, 12.796], [1.629, 3.385, 10.804], [5.224, 0.85, 7.1], [3.758, 9.966, 8.786], [0.396, 5.138, 12.339], [3.848, 4.633, 11.262], [0.204, 5.249, 5.291], [0.657, 6.54, 7.529], [3.205, 8.938, 9.894], [5.748, 2.313, 6.579], [9.008, 0.364, 10.434], [3.752, 2.431, 20.893], [6.279, 2.496, 21.012], [7.959, 2.468, 24.703], [6.347, 9.46, 17.201], [7.537, 5.914, 19.336], [4.826, 4.242, 20.602], [4.774, 7.718, 20.55], [6.258, 9.392, 20.923], [3.476, 4.199, 19.078], [2.709, 5.973, 24.697], [10.108, 7.764, 20.586], [10.401, 2.471, 24.646], [6.003, 1.308, 15.021], [7.961, 5.967, 24.698], [2.702, 9.472, 24.701], [10.355, 7.724, 22.689], [9.106, 7.72, 24.276], [8.656, 4.185, 19.138], [6.519, 9.468, 23.176], [1.189, 0.75, 19.416], [9.106, 0.717, 24.278], [0.941, 6.0, 20.999], [7.632, 4.215, 22.886], [3.764, 0.917, 18.78], [8.944, 9.544, 20.436], [3.853, 0.719, 24.276], [5.105, 0.718, 22.691], [7.634, 0.716, 22.89], [2.323, 2.517, 19.396], [5.106, 7.717, 22.689], [3.853, 7.721, 24.273], [3.855, 4.22, 24.278], [10.132, 0.713, 20.569], [6.191, 7.568, 19.029], [10.021, 5.599, 17.242], [1.269, 5.973, 23.17], [7.302, 9.329, 19.129], [6.307, 5.891, 20.993], [6.519, 5.967, 23.175], [7.633, 7.719, 22.888], [5.105, 4.218, 22.693], [10.356, 0.719, 22.69], [10.328, 8.539, 16.199], [10.402, 5.972, 24.643], [2.243, 9.471, 19.156], [0.84, 7.762, 18.908], [7.071, 2.454, 17.218], [2.383, 7.723, 22.882], [2.384, 0.722, 22.885], [0.98, 9.336, 21.002], [6.518, 2.465, 23.176], [7.567, 2.482, 19.395], [1.266, 9.472, 23.171], [9.009, 2.38, 20.826], [4.869, 0.744, 20.574], [10.397, 9.472, 24.646], [1.27, 2.471, 23.173], [2.708, 2.472, 24.702], [7.289, 5.653, 17.011], [8.369, 9.599, 12.704], [8.963, 6.064, 20.764], [8.69, 7.678, 18.704], [5.144, 9.468, 24.644], [9.106, 4.216, 24.274], [5.15, 2.468, 24.65], [5.152, 5.972, 24.649], [7.954, 9.468, 24.709], [2.384, 4.221, 22.886], [3.716, 9.559, 20.664], [10.137, 4.251, 20.579], [10.356, 4.217, 22.688], [9.602, 9.121, 14.565], [10.008, 5.741, 14.731], [8.8, 0.394, 15.33], [5.351, 0.896, 17.099], [3.404, 7.736, 18.977], [8.786, 4.942, 15.784], [0.941, 4.201, 18.967], [1.02, 8.919, 12.023], [8.813, 1.663, 16.671], [8.916, 1.058, 18.501], [7.676, 8.304, 14.966], [8.478, 6.291, 12.658], [5.14, 9.846, 13.352], [4.251, 1.19, 14.007], [10.176, 7.361, 17.484], [2.606, 1.477, 12.984], [2.321, 5.959, 19.324], [6.252, 7.502, 16.346], [6.99, 10.193, 14.233], [3.251, 6.813, 12.771], [0.198, 7.712, 13.3], [4.53, 8.284, 12.276], [1.02, 2.638, 21.042], [0.531, 10.26, 13.283], [0.778, 4.122, 17.01], [2.675, 9.434, 11.415], [6.35, 0.719, 19.121], [6.161, 4.212, 18.98], [3.789, 5.989, 20.916], [9.65, 3.286, 16.303], [6.196, 4.123, 17.048]]}, "structure_after_r2SCAN": {"cell_angstrom": [10.5, 10.5, 30.0], "elements": "Si Si O O O O Si Si O Si Si Si O O Si O O O O O Si Si Si O Si Si O O Si Si O Si O O O O O Si Si O O O O O O O O O O O Si O Si O O O Si O O O Si O O O O O O O O Si Si O O O O O Hf Hf Hf O O O Hf O O O O O Hf O Hf O Hf O O O O Hf O O Hf O Hf Hf Hf O O Hf Hf O Hf O O O O O Hf O O O O O Hf Hf Hf O Hf O Hf O O O O O O Hf O O O O O Hf O Hf O O In O Ga O Ga Ga O O O O In Ga O In In In O O In O O Ga O O O O O Ga", "tags": "111011101000100000101010100111110001000011100110010010100101111001100101112111111212122221212121122212221112112222121112212121122211112222221121111111111111111111111111111111", "positions_angstrom": [[3.994, 5.004, 15.556], [8.076, 1.052, 9.258], [2.018, 5.731, 9.642], [2.651, 1.291, 7.287], [4.923, 6.332, 15.768], [2.133, 10.177, 16.956], [2.246, 1.075, 16.174], [8.625, 1.405, 6.178], [10.18, 8.66, 10.735], [2.862, 2.906, 7.218], [1.826, 6.92, 8.571], [10.411, 3.842, 6.128], [1.213, 1.276, 14.932], [6.499, 3.457, 7.451], [7.624, 4.631, 7.495], [4.256, 3.054, 6.296], [7.015, 5.874, 6.671], [8.949, 10.359, 5.755], [3.756, 1.052, 15.583], [7.37, 8.236, 5.63], [1.229, 1.309, 13.3], [3.783, 0.12, 7.325], [2.728, 4.336, 10.052], [3.461, 9.398, 6.294], [8.802, 9.388, 11.063], [7.291, 8.768, 8.836], [8.755, 1.414, 7.821], [7.504, 4.659, 14.406], [0.312, 3.617, 11.545], [7.986, 3.82, 10.269], [0.26, 2.494, 12.731], [4.151, 5.409, 12.612], [2.096, 7.242, 5.425], [6.136, 8.044, 7.946], [7.091, 1.838, 5.692], [3.872, 4.534, 13.959], [9.135, 4.276, 7.041], [0.604, 6.722, 5.912], [6.324, 7.329, 6.482], [3.176, 3.6, 8.676], [2.534, 5.179, 16.257], [2.006, 2.467, 17.01], [7.361, 2.39, 9.819], [7.843, 4.937, 9.059], [9.776, 2.42, 5.546], [7.67, 8.38, 10.362], [1.833, 8.304, 9.387], [1.421, 3.504, 6.711], [3.222, 7.095, 7.747], [9.548, 3.525, 10.555], [3.409, 7.758, 6.269], [8.639, 8.682, 7.877], [7.28, 5.259, 12.902], [4.869, 7.239, 5.76], [4.569, 7.974, 10.215], [10.0, 7.893, 5.647], [8.78, 8.806, 6.228], [4.855, 3.737, 16.186], [7.026, 10.352, 9.084], [7.274, 4.188, 11.674], [10.104, 6.215, 12.995], [5.767, 5.95, 12.711], [1.636, 3.339, 10.686], [5.224, 0.85, 7.1], [3.758, 9.966, 8.786], [0.389, 5.156, 12.061], [3.876, 4.589, 11.211], [0.204, 5.249, 5.291], [0.657, 6.54, 7.529], [3.3, 8.893, 9.874], [5.748, 2.313, 6.579], [9.009, 0.398, 10.41], [4.071, 2.569, 20.546], [6.604, 2.654, 20.66], [8.304, 2.608, 24.324], [6.563, 9.752, 16.783], [7.885, 6.055, 18.962], [5.143, 4.391, 20.228], [5.134, 7.858, 20.138], [6.62, 9.51, 20.516], [3.773, 4.328, 18.748], [3.054, 6.112, 24.318], [10.44, 7.891, 20.218], [10.746, 2.611, 24.267], [6.171, 1.464, 14.605], [8.306, 6.106, 24.319], [3.048, 9.612, 24.321], [10.7, 7.863, 22.31], [9.451, 7.86, 23.897], [8.962, 4.313, 18.812], [6.864, 9.608, 22.796], [1.508, 0.874, 19.073], [9.452, 0.857, 23.899], [1.291, 6.125, 20.616], [7.977, 4.354, 22.507], [4.079, 1.103, 18.411], [9.272, 9.669, 20.111], [4.198, 0.859, 23.897], [5.45, 0.858, 22.312], [7.979, 0.855, 22.511], [2.636, 2.637, 19.05], [5.45, 7.857, 22.31], [4.198, 7.861, 23.894], [4.2, 4.36, 23.898], [10.451, 0.841, 20.214], [6.53, 7.749, 18.531], [10.309, 5.704, 17.002], [1.614, 6.113, 22.791], [7.678, 9.59, 18.742], [6.637, 6.093, 20.591], [6.864, 6.107, 22.796], [7.978, 7.859, 22.509], [5.45, 4.358, 22.314], [10.701, 0.859, 22.311], [10.74, 8.609, 15.846], [10.747, 6.112, 24.264], [2.56, 9.572, 18.811], [1.194, 7.863, 18.552], [7.366, 2.582, 16.864], [2.728, 7.863, 22.502], [2.729, 0.862, 22.505], [1.322, 9.455, 20.629], [6.863, 2.605, 22.797], [7.853, 2.628, 19.045], [1.612, 9.612, 22.792], [9.326, 2.495, 20.441], [5.178, 0.896, 20.214], [10.742, 9.612, 24.266], [1.615, 2.611, 22.794], [3.053, 2.612, 24.322], [7.605, 5.768, 16.762], [8.419, 9.585, 12.631], [9.306, 6.205, 20.396], [9.033, 7.849, 18.346], [5.489, 9.608, 24.264], [9.451, 4.356, 23.894], [5.495, 2.608, 24.27], [5.497, 6.112, 24.27], [8.299, 9.608, 24.329], [2.729, 4.361, 22.507], [4.061, 9.695, 20.284], [10.452, 4.378, 20.229], [10.701, 4.357, 22.308], [9.78, 9.176, 14.327], [10.222, 5.712, 14.488], [8.987, 0.432, 15.106], [5.534, 1.193, 16.719], [3.769, 7.878, 18.571], [9.029, 5.024, 15.618], [1.236, 4.266, 18.651], [1.09, 8.916, 11.781], [9.072, 1.735, 16.368], [9.132, 1.039, 18.178], [7.943, 8.284, 14.912], [8.511, 6.29, 12.57], [5.256, 9.703, 13.366], [4.408, 1.146, 13.623], [10.502, 7.47, 17.139], [2.706, 1.523, 12.705], [2.645, 6.092, 18.889], [6.44, 7.637, 16.275], [7.099, 10.154, 14.272], [3.319, 6.772, 12.703], [0.278, 7.712, 13.048], [4.678, 8.186, 12.219], [1.338, 2.751, 20.695], [0.625, 10.301, 13.006], [1.015, 4.195, 16.75], [2.808, 9.395, 11.387], [6.632, 0.896, 18.787], [6.469, 4.338, 18.623], [4.128, 6.155, 20.51], [9.909, 3.362, 16.073], [6.5, 4.261, 16.632]]}, "run_times": ["melt and quench of 2 cells with the learned potential PET-MAD, 64 runs (174 atoms): 2,272 to 5,808 s each on 4 vCPUs (AMD EPYC, Intel Xeon).", "r²SCAN relaxation, 127 runs (174 atoms): 98 to 1,355 s each on 16 vCPUs (AMD EPYC, Intel Xeon).", "HSE06 single point, 4 runs (174 atoms): 565 to 763 s each on 16 vCPUs (AMD EPYC)."]}